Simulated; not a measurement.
{"formula": "C18H15AgN4O4", "space_group": "P-1", "property": "refractive index and optical absorption", "method": {"name": "r²SCAN+rVV10 by independent particles, moved to HSE06's gap, without excitons, local fields, phonons or spin–orbit coupling", "program": "dft", "known_error": "In our tests on 54 crystals with direct gaps over 1.2 eV, it missed the refractive index measured below the gap by 3% on average, while Abbe numbers were about a quarter too high, and absorption near the edge was often only half the measured."}, "notes": ["Local fields would lower the index and the absorption most for light polarised perpendicular to its chains.", "Coordinates of k are in the reciprocal axes of the conventional cell.", "The remaining notes are on the crystal's structure and ground state.", "r²SCAN+rVV10 puts Cu's and Ag's filled d levels too high, so such a compound's gap is typically 0.6 to 1.1 eV too narrow, and can close."], "structure": {"cell": {"a": 6.231, "b": 7.929, "c": 8.478, "alpha": 75.49, "beta": 82.1, "gamma": 90.38}, "sites": [["Ag", "1a", 0, 0, 0], ["C", "2i", 0.1584, 0.2018, 0.272], ["C", "2i", 0.2019, 0.2992, 0.1093], ["C", "2i", 0.2282, 0.4146, 0.6608], ["C", "2i", 0.3114, 0.7256, 0.1601], ["C", "2i", 0.3057, 0.0826, 0.3422], ["C", "2i", 0.3992, 0.2745, 0.0209], ["C", "2i", 0.4068, 0.4802, 0.7401], ["C", "2i", 0.4514, 0.843, 0.9084], ["C", "2i", 0.4975, 0.9418, 0.7461], ["O", "2i", 0.156, 0.5406, 0.5551], ["O", "2i", 0.1654, 0.261, 0.6978], ["N", "2i", 0.2712, 0.8386, 0.0252], ["N", "2i", 0.4938, 0.3469, 0.8609], ["H", "1g", 0, 0.5, 0.5], ["H", "2i", 0.0082, 0.219, 0.3462], ["H", "2i", 0.0863, 0.3886, 0.0542], ["H", "2i", 0.2048, 0.6939, 0.2759], ["H", "2i", 0.2626, 0.007, 0.4683], ["H", "2i", 0.342, 0.582, 0.7972], ["H", "2i", 0.3849, 0.0368, 0.695], ["H", "2i", 0.4607, 0.4576, 0.3552]], "relaxed_in": "r²SCAN+rVV10", "starting_structure": "a measured one from the Crystallography Open Database"}, "values": {"refractive_index_at_long_wavelengths": 1.79, "electronic_permittivity": 3.21, "refractive_index_at_589_nm": 1.83, "refractive_index_at_589_nm_by_polarisation": {"at 36° from b": 1.6, "at 29° from a": 1.91, "at 38° from c": 1.97}, "birefringence_at_long_wavelengths": 0.325, "birefringence_at_589_nm": 0.364, "abbe_number": 24, "onset_of_direct_absorption_at_1_per_μm_eV": 4.33, "onset_above_band_gap_eV": 0.07, "onset_of_direct_absorption_at_10_per_μm_eV": 4.92, "direct_absorption_at_589_nm_per_μm": 0, "efficiency_of_an_ideal_solar_cell_0.5_μm_thick_by_direct_absorption_percent": 0.0}, "ground_state": {"method": "r²SCAN+rVV10", "program": "dft", "energy_above_hull_meV_per_atom": 202, "magnetic_order": "none"}, "notes_on_the_results": {"notes": ["Every transition is moved up by 1.01 eV, which makes the least direct gap 4.33 eV, as in HSE06. The band gap in HSE06 is 4.26 eV, and without phonons nothing is absorbed between the two.", "The transition across r²SCAN+rVV10's least direct gap, at a point near k = (−0.22, 0.11, 0.36), is weak: its Kane energy 2|p|²/m is 0.06 eV, as a mean over polarisations. The first transition at that point whose mean Kane energy is 1 eV or more lies 0.66 eV higher.", "Some polarisation reaches 1 per μm at 4.33 eV, and at 4.89 eV all of them do, a spread of 0.56 eV. The first polarisation lies at 35° from a and the last at 33° from b, 86° apart. In between, the strongest absorption falls back to 1.2 per μm, at 4.52 eV.", "Up to 11 eV, the mean ε₂, smoothed, has peaks of 4.3 at 5.2 eV, 3.8 at 6.3 eV, 1.9 at 7.6 eV and 1.9 at 9.9 eV.", "The onsets share the error of HSE06's gap. In our tests on crystals other than halides to which it gave 4 to 6 eV, HSE06 missed 14 measured band gaps by 0.4 eV on average, nearly always too narrow, and 28 edges of absorption by as much, either way.", "The remaining notes are on the crystal's structure and ground state.", "Its volume ends 6% smaller than in the measured structure from which it began. The calculation leaves out thermal and zero-point expansion."]}, "run_times": {"this_property": ["HSE06 single point with band energies (42 atoms, 18 k-points, bands at 8 k-points): 34 s on 16 vCPUs (AMD EPYC).", "r²SCAN+rVV10 single point with independent-particle optics, 2 runs (42 atoms, 48 k-points): 26 s (1 k-point for the optics, 59 empty bands) and 3.7 min (100 empty bands) on 16 vCPUs (AMD EPYC).", "Together these used 76 vCPU-minutes."]}}